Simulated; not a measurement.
{"film": "amorphous Ga–Zn oxide (Ga:Zn = 1:1)", "defect": "one added H", "method": "Plane-wave PAW DFT in VASP 6.6.1, with the potentials In_d, Ga_d_GW, Zn, O and H, at 450 eV, in a periodic amorphous cell of about 72 metal atoms, made self-consistent at the one k-point (¼, ¼, ¼). Each run begins with a rough one in PBEsol, which in a charged cell gives a BRMIX warning, as it starts from neutral atoms. Every run is a single point at a structure that r²SCAN relaxed in our DFT code, in a cell that a learned potential had quenched. A defect's structure is a minimum from a search about one site. It needn't be the lowest there, nor its charge the stable one. The cell has one defect for about 100 O, and a uniform background cancels any charge. Its O are matched to the perfect film's by the least movement, which also names any vacant site, and a distance from the defect is from the nearest of that site and its H. r²SCAN and LAK are meta-GGAs, and HSE06 is a screened hybrid. A shift is a core electron's binding energy, as XPS sees it, less its element's mean in the perfect cell. An initial-state shift has no hole, and is that of the depth of r²SCAN's 1s level, for the metals too. A shift with the hole comes from the cost in total energy of taking an electron from one atom's O 1s, In 3d, Ga 2p or Zn 2p shell and out of the cell, while the valence electrons relax, without spin, and the atoms and the other core electrons are held. That cost less the 1s level's depth is set against its mean over eight O, or two atoms of that metal, drawn at random from the perfect cell, and the difference is added to the initial-state shift. A defect's cell is aligned with the perfect one on the levels of the half of the atoms that lie furthest from the defect. The atoms described are any hydroxyl's O, the nearest metal to any H on metal and, where electrons are trapped, the nearby metal or pair of metals whose spheres gain most s electrons in r²SCAN. Beside an H, those must also match the metals that hold the electrons in our DFT code. If that leaves no O or no metal, the most changed one is added, which is that within 4 Å whose 1s level the defect moves most, up or down. In, Ga and Zn count as bonded to O within 2.65, 2.35 and 2.5 Å, and to H within 2.45, 2.2 and 2.25, and H to O within 1.3.", "film's_making": "The film is modelled by 8 cubic, periodic and stoichiometric cells of 162 atoms, with no surface and no hydrogen of their own. A learned potential cooled each from a melt, at 10 K/ps from 1,900 to 700 K, at no pressure. r²SCAN relaxed the cells to zero pressure, though a cube keeps a shear stress of about 1 GPa, and aged them: it put a vacancy (neutral, and +2) or a proton at each O, or a hydride beside each metal atom, relaxed, undid that and relaxed again, and kept any form that was over 0.04 eV lower with no O–O or metal–metal bond. A wider search can still find lower ones. A sputtered or ALD film isn't made so, and its structure may differ.", "known_errors": "An initial-state shift can have the wrong sign beside a defect: in our first 450 or so defects, r²SCAN's hole added 0.4 to 1.0 eV at a hydroxyl, and took 0.3 to 1.0 eV from a metal with trapped electrons, 0.2 ± 0.1 from a hydride's metal and 0.1 ± 0.2 from an O beside a vacancy. Beside a charged defect that was alone, with no free carriers, the shifts would be roughly 0.2 eV higher for each positive charge and lower for each negative one, which can be 100% of them, and that isn't added. The few drawn atoms leave the zero of the shifts with a hole unsure by about 0.04 eV, or 8% of a shift of 0.5 eV. In five defects' cells, a cutoff of 600 eV or four k-points moved r²SCAN's shifts by at most 0.01 eV, or 2% of their mean size. Between gases, such shifts were within about 5% of those of PySCF with all electrons, though each metal had only two or three gases. No larger cell was tried, and no second code has repeated a film.", "lab_check": "Against hydroxyls' measured O 1s shifts in eight crystalline hydroxides and oxyhydroxides, r²SCAN's were 14% (0.16 eV) off on average, mostly too small, which passes our bar of 25%. LAK's and HSE06's were 12% off. In amorphous InGaZnO₄, ZnGa₂O₄ and ZnAl₂O₄, seven separations of O 1s from a metal's line, less the same in that metal's own oxide, were 92% (0.23 eV) off in r²SCAN, which misses that bar, though the sources themselves scatter by 0.1 to 0.3 eV. The shifts of metal–metal bonds in GaSe and InSe had the right sign and were 33% too small, but are too few for a test. No shift at a vacancy or a hydride was checked.", "series": "XPS shifts: added H atoms in amorphous Ga–Zn oxide (Ga:Zn = 1:1)", "cell": {"name": "cell 7, site 87", "atoms_with_no_defect": "Ga36 Zn36 O90", "side_Å": 12.69, "film's_density_g/cm³": 5.17}, "charge": "−1", "hydrogen_is": "H on metal", "atoms_within_4_Å_of_the_defect_or_described_below,_by_their_numbers_in_this_cell,_xyz_in_Å": "H 162: 0.00 0.00 0.00; Ga 11: -0.08 0.74 -1.41; Zn 63: -0.55 -1.38 0.91; O 103: 0.16 2.25 1.42; O 113: -0.71 -0.36 2.56; O 117: 0.54 -2.62 0.06; Zn 44: 1.88 1.40 1.32; Ga 24: -1.28 1.35 1.98; O 101: 1.72 0.89 -1.92; O 100: -1.01 -0.35 -2.54; O 124: -0.57 2.47 -1.23; O 87: 2.78 -0.06 0.65; O 90: -2.63 1.01 0.77; Ga 22: 2.98 -0.19 -1.13; O 86: -2.33 -2.07 0.78; Ga 5: -3.45 -0.66 0.72; Zn 37: 0.68 3.53 -0.09; Ga 4: 2.24 -3.00 -0.42; Zn 64: -2.99 -0.11 -2.61", "about_this_form": ["This form came from a search for H on metal, which usually isn't the lowest at this charge: in r²SCAN a hydroxyl beside a metal–metal bond is often lower.", "The film doesn't go back once this defect is undone, so its changes include a lasting rearrangement."], "atoms": [{"line": "O 1s of atom 103", "is": "the most changed O within 4 Å", "neighbours_(and_how_many_O_each_metal_has)": "Ga at 1.79 Å (4 O), Zn at 1.92 Å (4 O), Zn at 2.05 Å (5 O)", "from_the_defect_Å": 2.67, "in_the_perfect_film": "Ga at 1.89 Å (4 O), Ga at 1.94 Å (4 O), Zn at 1.99 Å (4 O), Zn at 2.14 Å (4 O)", "moved_from_there_Å": 1.87, "initial-state_shift_in_r²SCAN_eV": -0.72, "of_which_the_change_from_the_perfect_film_eV": -1.35, "shift_with_the_hole_eV": {"r²SCAN": -0.72, "LAK": -0.76, "HSE06": -0.75}}, {"line": "Ga 2p of atom 11", "is": "the nearest metal to an H on metal", "neighbours": "O at 1.81, 1.82 and 1.88 Å; H at 1.60 Å; nearest metal Ga at 3.14 Å", "from_the_defect_Å": 1.6, "in_the_perfect_film": "O at 1.82, 1.82, 1.88 and 1.89 Å; nearest metal Ga at 3.13 Å", "moved_from_there_Å": 0.22, "initial-state_shift_in_r²SCAN_eV": 0.34, "of_which_the_change_from_the_perfect_film_eV": -0.09, "shift_with_the_hole_eV": {"r²SCAN": 0.18, "LAK": 0.17, "HSE06": 0.18}}], "other_atoms_within_4_Å": {"columns": "the atom (and its neighbours), its distance from the defect in Å, its initial-state shift in r²SCAN, and the change in that from the perfect film, in eV", "rows": ["Zn 63 (3 O and 1 H, was 4 O) 1.75 0.34 0.31", "O 113 (Ga2Zn) 2.68 0.22 0.25", "O 117 (GaZn2) 2.68 -0.10 -0.08", "Zn 44 (4 O) 2.69 0.03 0.00", "Ga 24 (4 O) 2.71 -0.12 -0.64", "O 101 (Ga3) 2.73 0.67 -0.12", "O 100 (Ga2Zn) 2.76 0.22 -0.16", "O 124 (Ga2Zn) 2.81 -0.23 -0.34", "O 87 (GaZn2) 2.86 0.10 0.23", "O 90 (Ga2Zn) 2.93 0.05 0.10", "Ga 22 (4 O) 3.19 0.25 0.07", "O 86 (GaZn2) 3.21 -0.58 0.16", "Ga 5 (4 O) 3.59 -0.01 0.12", "Zn 37 (5 O, was 4 O) 3.60 -0.51 -0.51", "Ga 4 (4 O) 3.77 0.16 0.10", "Zn 64 (4 O, was 5 O) 3.97 0.29 0.06"]}, "initial-state_shifts_in_r²SCAN_of_the_cell's_90_O": {"mean_change_from_the_perfect_film_of_the_9_within_4_Å_eV": -0.14, "greatest_eV": {"here": 0.72, "at_the_same_sites_in_the_perfect_film": 0.78}, "number_over_+0.8_eV": {"here": 0, "at_the_same_sites_in_the_perfect_film": 0}}, "rough_addition_to_the_shifts_beside_the_defect_if_it_were_alone,_with_no_background_or_free_carriers,_as_a_point_charge_in_the_film's_calculated_static_permittivity_eV": -0.24, "mean_seconds_for_one_hole_on_16_vCPUs,_with_the_last_two_starting_from_r²SCAN's_orbitals": {"the start in PBEsol": 274, "r²SCAN": 342, "LAK": 375, "HSE06": 2862}, "run_times": ["r²SCAN ground state, with core levels and field gradients, in VASP, 2 runs (162 to 163 atoms): 507 to 645 s each on 16 vCPUs (AMD EPYC, Intel Xeon).", "single points with a core hole in r²SCAN, then LAK, then HSE06, in VASP, 2 runs (163 atoms): 3,564 to 4,147 s each on 16 vCPUs (AMD EPYC).", "LAK ground state, with core levels and field gradients, in VASP (163 atoms): 613 s on 16 vCPUs (AMD EPYC).", "HSE06 ground state, with core levels and field gradients, in VASP (163 atoms): 4,202 s on 16 vCPUs (AMD EPYC)."]}